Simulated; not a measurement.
{"formula": "Pt2Zn4GaAl", "space_group": "P-6m2", "property": "Bader charges", "method": {"name": "r²SCAN, with Bader's analysis of the density", "program": "our DFT code", "known_error": "In our tests on over 100 crystals, our DFT code's and VASP's mean charges of an element differed by 0.01 e in the median, and by about 0.3 e at most, in perchlorates, where our DFT code's match a calculation with all the electrons."}, "notes": ["Sites are numbered by element in the order of the structure's list, and are given only where an element's atoms differ by 0.05 e or more.", "A Bader charge is not an oxidation state: in a salt it's usually smaller, and in an alloy it also counts how the atoms share the space.", "Our own script averages the atoms' charges, and gives any maximum of the density on a bond between two like atoms of a non-metal or metalloid to those atoms.", "Electrons between the atoms, as in an electride, count as an atom's unless the density has a maximum there.", "The values leave out spin–orbit coupling."], "structure": {"cell": {"a": 4.231, "c": 8.018}, "sites": [["Pt", "1a", 0, 0, 0], ["Pt", "1d", "1/3", "2/3", 0.5], ["Zn", "2g", 0, 0, 0.3275], ["Zn", "2h", "1/3", "2/3", 0.1756], ["Ga", "1e", "2/3", "1/3", 0], ["Al", "1f", "2/3", "1/3", 0.5]], "relaxed_in": "r²SCAN", "starting_structure": "a calculated one from the Open Quantum Materials Database"}, "values": {"mean_charges_e": {"Pt": -2.02, "Zn": 0.39, "Ga": 0.55, "Al": 1.92}, "charges_of_unlike_sites_e": {"Pt1": -1.42, "Pt2": -2.61, "Zn1": 0.34, "Zn2": 0.44}, "mean_basin_volumes_Å3": {"Pt": 24.7, "Zn": 13.4, "Ga": 14.0, "Al": 7.3}}, "ground_state": {"method": "r²SCAN", "program": "our DFT code", "energy_above_hull_meV_per_atom": 21, "magnetic_order": "none"}, "run_times": {"this_property": ["Our DFT code, r²SCAN single point with Bader charges (8 atoms, 864 k-points): 36 s on 4 vCPUs (AMD EPYC)."]}}